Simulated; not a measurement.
{"film": "hydrogenated amorphous silicon carbonitride (SiCN:H) with 21% H", "gas": "H₂", "method": "Plane-wave PAW DFT in VASP 6.6.1, at Γ, in fixed periodic cells with one neutral molecule or atom of the gas. The learned potential PET-MAD-S 1.6, with D3, proposed the sites and paths, and chose the optimiser's steps. Any structure here was then relaxed on r²SCAN+rVV10's own forces, with a cutoff of 400 eV and VASP's standard PAW datasets for most non-metals. Those settings also gave the vibrations, and leave multiple bonds such as N₂'s about 1% too long. Energies are single points at those structures, with more accurate datasets and a cutoff of 600 eV, in r²SCAN+rVV10, rev-vdW-DF2, PBE0-D3(BJ) and r²SCAN. The last lacks long-range dispersion, and any of them may prefer another site or path than the first's. Spin is assumed to be absent. Energies have no zero-point or thermal term, unless they say so.", "cells": "The film is modelled by 5 periodic cells, with no surface, which were chosen from 12 for a low energy and a wide gap. Each was built from chosen groups, with no dangling bond, by Wooten, Winer and Weaire's bond switching on our own rough springs, at a chosen 2.35 g/cm³, so its chemistry is assumed, and a deposited film has more defects. The learned potential PET-MAD-S 1.6 then relaxed each, with or without a brief anneal, and kept whichever of 60 or more local disturbances lowered it, and r²SCAN+rVV10 relaxed it to zero stress. Relaxing them broke a few bonds in four of the five, so their gaps may be those of defects. This case tried 5 of them, with their atoms relaxed again in VASP.", "check_against_measurements": "This case has no verdict of its own. r²SCAN+rVV10's medians, with zero-point energy, were compared with measurements by marks that were set beforehand. Plain, melt-quenched amorphous SiO₂ passes, against silica glass. For He, Ne, H₂, O₂, Ar and N₂ the barriers to diffusion are off by 0.11 eV (14%) on average, and the permeabilities, at 200 to 1,000 °C, by a factor of 5. With Kr too, the permeabilities' activation energies are off by 0.16 eV (19%). Ar's barriers are too high, and O₂'s and N₂'s too low. SiO₂ of ordinary density that was built by bond switching is too open: its permeabilities are about 30 times too high, and their activation energies just miss their mark of 25%. A looser set of four barriers to diffusion, whose real films may differ from these cells, is off by 44%, and misses its mark of 35%. He's in amorphous ZrSiO₄ is within 1%, and water's is too low by under 10% in SiO₂ and by about a quarter in porous SiCOH, but H₂'s in hydrogenated carbon is six times too high. Against membranes that probably have pores or defects, with no mark, the activation energies of He and H₂ in SiC:H are six to eight times too high, and in the most methylated SiCOH, He's is about 20% too high and CO₂'s a third of the measured one. So a deposited film may pass a gas far more easily than these cells do.", "known_errors": "These are of the barrier to permeation in r²SCAN+rVV10, with percentages of the values' mean size. A case's cells scatter by 0.42 eV (37%) on average, as a standard deviation, so a median of five is itself rough. In cells of 22 films, nearly all of light elements, eight k-points or single points in a second code (our DFT code) each moved it by under 0.01 eV (under 1%) on average. Relaxing at the final settings moved it by 0.02 eV (1%), mostly through one cell that fell by a fifth. In the learned potential, eight copies of the cell with one molecule lowered it by 0.04 eV (3%) on average, and by up to 0.12 eV, in the 20 that converged. A harder search from another seed gave the same value, to 0.03 eV, in 24 of 28 cells, a lower one in two, a higher one in one, and no path in one. ", "film_alone": {"atoms_in_a_cell": {"Si": 46, "N": 32, "C": 26, "H": 28}, "density_g_per_cm3": 2.45, "median_gap_at_Γ_eV": {"r²SCAN+rVV10": 1.91, "rev-vdW-DF2": 1.65, "PBE0-D3(BJ)": 3.42, "r²SCAN": 1.92}}, "definitions": "A cell's path is the lowest that was found on which the gas can go on without end, in any one direction, through the periodic film. A window is a narrow place between two voids, and a top is a maximum of the energy along a path. The barrier to permeation is the highest top's energy minus the free gas's, and is negative where the whole path lies below that. The barrier to diffusion is that top's energy minus the cell's lowest site's, for a gas that has come to equilibrium among the sites. The gas has to stay whole, with no new covalent bond, though it may bind to a metal's ion, and H₂O, NH₃, HF and H₂ to any cation. Nothing here includes pinholes, cracks, grain boundaries, pores wider than a cell or transport after a reaction, any of which can carry far more in a real film. The potential searched the windows, dropping any hop in which the gas reacts, and it alone shows that a path joins up. DFT converged those of its tops that could be the highest, and their rivals, and then relaxed to both sides of the highest. A ring is a loop of the film's bonds at that top. The gas is followed in straight lines from the top to the minima on both sides, and may cross the smallest ring well before or after the top, which counts only if that ring is still whole. A larger ring is also named if one was found around the gas at the top. A top's lowest vibration is taken for the one along the path, and is left out. The gas's vibrations are harmonic, with the film held. One whose force constant is negative or under 0.05 eV/Å² is listed as soft, and is raised to that wherever it's used. The film's strain energy is that of its atoms as they stand, with the gas taken away, minus the relaxed film's. Two of the film's atoms count as bonded up to 0.33 Å beyond their covalent radii's sum, but not a metal to a metal, Si or Ge, nor two cations that only share an edge. A bond is listed as broken or made only if their distance also changes by more than 0.5 Å.", "cells_with_a_value": 5, "doubts": ["Some of these results are doubtful; see the notes after them."], "median_barrier_to_permeation_eV": {"r²SCAN+rVV10": 0.86, "rev-vdW-DF2": 0.93, "PBE0-D3(BJ)": 0.71, "r²SCAN": 0.95}, "methods_with_dispersion_agree_on_that": {"on_the_sign": true, "spread_eV": 0.22, "as_a_percent_of_r²SCAN+rVV10's": 26}, "median_barrier_to_diffusion_eV": {"r²SCAN+rVV10": 0.99, "rev-vdW-DF2": 1.04, "PBE0-D3(BJ)": 0.88, "r²SCAN": 0.97}, "r²SCAN+rVV10's_medians_with_the_gas's_zero-point_energy_eV": {"permeation": 1.0, "diffusion": 1.04}, "rough_permeability": {"about": "By transition-state theory at each cell's highest top alone: (kT/h) × (q_top/q_gas) × exp(−E/kT) × L²/(3V) ÷ RT. E is the barrier to permeation with no zero-point energy, L the path's repeat and V the cell's volume. q_top is the partition function of the gas's vibrations there, less the lowest, and q_gas the free ideal gas's in a unit volume, both from the bottoms of their wells. Every method takes r²SCAN+rVV10's vibrations. For a dilute gas, the flux through a film is this times the difference in pressure, divided by the thickness. It leaves out other paths and tops, tunnelling, the film's own motion and any change in the film on heating. It's therefore uncertain by a power of ten at best, and by many where the barrier is high, the film is cold or the cells differ.", "median_log10_of_mol_per_m_s_Pa": {"25 °C": {"r²SCAN+rVV10": -29.6, "rev-vdW-DF2": -30.8, "PBE0-D3(BJ)": -27.1, "r²SCAN": -31.1}, "200 °C": {"r²SCAN+rVV10": -23.6, "rev-vdW-DF2": -24.3, "PBE0-D3(BJ)": -22.0, "r²SCAN": -24.5}, "400 °C": {"r²SCAN+rVV10": -20.5, "rev-vdW-DF2": -21.0, "PBE0-D3(BJ)": -19.4, "r²SCAN": -21.2}}, "r²SCAN+rVV10's_in_each_cell": {"25 °C": [-29.6, -41.6, -24.8, -44.0, -18.3], "200 °C": [-23.6, -31.2, -20.5, -32.8, -16.3], "400 °C": [-20.5, -26.0, -18.3, -27.1, -15.3]}}, "by_cell": {"cell 1": {"search": "The potential tried 71 windows and relaxed 15 hops among 21 sites, in 18,274 force calls. The path repeats after 11.3 Å. DFT was run at 1 of its 4 tops, and at 1 of rival paths.", "highest_top": {"energy_above_the_free_gas_eV": {"r²SCAN+rVV10": 0.86, "rev-vdW-DF2": 0.93, "PBE0-D3(BJ)": 0.71, "r²SCAN": 0.95}, "r²SCAN+rVV10": {"it_is": "a converged saddle", "zero-point_energy_above_the_free_gas's_eV": 0.14, "gas's_wavenumbers_per_cm": [380, 460, 660, 790, 4450], "gas's_bonds_Å": [0.738], "nearest_contacts_Å": "H···H 1.71, H···H 1.77, H···H 2.05, H···H 2.10, H···C 2.38, H···C 2.39", "gas's_Bader_charge": -0.01, "from_its_centre_to_the_untouched_film's_nearest_atom_Å": 1.55, "film's_largest_move_Å": "H 0.60", "film's_strain_energy_eV": 0.21, "film's_bonds_changed": "none", "gas's_atoms_from_its_centre_Å": "H 0.11 0.35 -0.04; H -0.11 -0.35 0.04", "film's_atoms_within_4_Å_of_that_centre": "H -1.04 0.46 -1.30; H -0.29 0.63 1.66; H 2.13 -0.20 0.19; H -1.17 -1.35 -1.39; C 2.09 -1.27 -0.06; H -2.12 0.74 1.08; C -0.39 -2.10 -1.54; C -1.14 1.05 -2.20; Si 1.35 -1.56 -1.84; H -1.26 -1.89 1.57; H -1.12 2.09 -1.83; Si 1.33 -2.47 1.23; H 1.89 2.01 -1.50; Si -0.17 1.56 2.75; C -0.59 -2.76 1.45; Si 0.48 1.07 -3.19; N 1.55 -0.32 -3.02; Si -0.48 -3.40 -0.24; N -2.98 1.19 1.39; H 3.16 -1.59 -0.07; H 2.92 1.55 1.33; C 1.64 2.37 -2.52; N -0.31 3.23 2.28; N 1.39 1.31 3.49"}}, "barrier_to_diffusion_eV": {"r²SCAN+rVV10": 0.99, "rev-vdW-DF2": 1.04, "PBE0-D3(BJ)": 0.88, "r²SCAN": 0.97}, "the_step_across_that_top_in_r²SCAN+rVV10": {"gas's_move_Å": 5.6, "film's_largest_move_Å": 0.1, "smallest_ring_found_that_the_gas_passes_through": "Si₉C₄N₅", "top_above_the_minima_on_its_two_sides,_at_the_relaxations'_settings_eV": [0.72, 1.0]}}, "cell 2": {"search": "The potential tried 71 windows and relaxed 17 hops among 25 sites, in 15,694 force calls. The path repeats after 11.2 Å. DFT was run at 2 of its 11 tops, and at 0 of rival paths.", "highest_top": {"energy_above_the_free_gas_eV": {"r²SCAN+rVV10": 1.54, "rev-vdW-DF2": 1.52, "PBE0-D3(BJ)": 1.4, "r²SCAN": 1.65}, "r²SCAN+rVV10": {"it_is": "a converged saddle", "zero-point_energy_above_the_free_gas's_eV": 0.17, "gas's_wavenumbers_per_cm": [420, 580, 670, 1130, 4310], "gas's_bonds_Å": [0.74], "nearest_contacts_Å": "H···H 1.81, H···N 1.95, H···H 2.02, H···C 2.19, H···N 2.24, H···Si 2.28", "gas's_Bader_charge": -0.04, "from_its_centre_to_the_untouched_film's_nearest_atom_Å": 1.46, "film's_largest_move_Å": "H 0.34", "film's_strain_energy_eV": 0.45, "film's_bonds_changed": "none", "gas's_atoms_from_its_centre_Å": "H 0.18 0.32 0.03; H -0.18 -0.32 -0.03", "film's_atoms_within_4_Å_of_that_centre": "H -0.65 0.16 1.66; H 1.08 -0.50 1.64; N 0.40 -0.15 -2.18; N 1.84 1.30 -0.32; C -1.18 -0.77 1.88; H -0.42 -1.56 1.93; Si -2.25 -1.19 0.38; Si 2.02 0.24 -1.72; Si -0.65 -1.52 -2.18; N -2.11 -1.13 -1.42; H -1.26 2.41 -0.66; Si -0.55 1.27 -2.54; C 2.15 -0.49 1.88; Si 2.33 1.31 1.36; C -1.87 1.98 -1.46; H -1.41 2.44 1.52; Si 1.38 2.86 -0.92; C 0.11 -3.00 -1.53; Si 2.86 -1.77 0.66; N -3.46 0.01 0.40; C 3.01 -1.28 -1.28; N 0.25 3.59 0.10; C 1.25 2.25 2.57; Si -3.40 1.27 -0.78; C 0.53 2.75 -2.50; H 0.53 3.58 1.06; Si -0.61 2.58 2.75; H -3.71 0.39 1.31"}}, "barrier_to_diffusion_eV": {"r²SCAN+rVV10": 1.63, "rev-vdW-DF2": 1.62, "PBE0-D3(BJ)": 1.54, "r²SCAN": 1.64}, "the_step_across_that_top_in_r²SCAN+rVV10": {"gas's_move_Å": 2.7, "film's_largest_move_Å": 0.4, "smallest_ring_found_that_the_gas_passes_through": "Si₆C₃N₃", "top_above_the_minima_on_its_two_sides,_at_the_relaxations'_settings_eV": [0.66, 0.67]}}, "cell 3": {"search": "The potential tried 71 windows and relaxed 14 hops among 22 sites, in 15,298 force calls. The path repeats after 10.7 Å. DFT was run at 1 of its 3 tops, and at 0 of rival paths.", "highest_top": {"energy_above_the_free_gas_eV": {"r²SCAN+rVV10": 0.59, "rev-vdW-DF2": 0.65, "PBE0-D3(BJ)": 0.46, "r²SCAN": 0.68}, "r²SCAN+rVV10": {"it_is": "a converged saddle", "zero-point_energy_above_the_free_gas's_eV": 0.12, "gas's_wavenumbers_per_cm": [270, 540, 620, 780, 4200], "gas's_bonds_Å": [0.751], "nearest_contacts_Å": "H···H 1.57, H···H 1.96, H···N 2.02, H···H 2.10, H···H 2.27, H···Si 2.60", "gas's_Bader_charge": -0.04, "from_its_centre_to_the_untouched_film's_nearest_atom_Å": 1.62, "film's_largest_move_Å": "H 0.29", "film's_strain_energy_eV": 0.17, "film's_bonds_changed": "none", "gas's_atoms_from_its_centre_Å": "H 0.30 -0.22 0.02; H -0.30 0.22 -0.02", "film's_atoms_within_4_Å_of_that_centre": "H 1.15 -1.29 0.80; H 0.64 1.00 -1.72; H -1.40 -0.48 -1.49; N -1.48 1.85 -0.13; H -1.54 1.76 -1.14; Si -0.11 2.75 0.55; H 0.98 -2.26 -1.45; Si 0.61 -2.65 0.90; N -1.42 -1.00 -2.36; C 0.88 0.72 -2.75; C 0.25 2.11 2.28; H 1.21 1.59 2.43; H 1.70 0.00 -2.72; Si -1.01 0.86 2.93; N -1.01 -2.62 1.60; C 0.36 -3.12 -1.12; H 3.26 -1.21 -0.01; Si -3.02 1.86 0.70; N -0.32 -0.62 3.55; H 1.61 2.94 -1.40; Si -0.58 -0.13 -3.61; Si -1.33 -2.72 -2.08; C -2.82 0.88 2.24; H -3.23 -0.11 2.07; C 0.97 3.62 -0.83"}}, "barrier_to_diffusion_eV": {"r²SCAN+rVV10": 0.74, "rev-vdW-DF2": 0.83, "PBE0-D3(BJ)": 0.63, "r²SCAN": 0.73}, "the_step_across_that_top_in_r²SCAN+rVV10": {"gas's_move_Å": 6.0, "film's_largest_move_Å": 0.1, "smallest_ring_found_that_the_gas_passes_through": "Si₈C₄N₄", "top_above_the_minima_on_its_two_sides,_at_the_relaxations'_settings_eV": [0.26, 0.74]}}, "cell 4": {"search": "The potential tried 71 windows and relaxed 9 hops among 31 sites, in 15,288 force calls. The path repeats after 11.1 Å. DFT was run at 1 of its 2 tops, and at 0 of rival paths. It found a dip beside the highest, and so searched on beyond that.", "highest_top": {"energy_above_the_free_gas_eV": {"r²SCAN+rVV10": 1.67, "rev-vdW-DF2": 1.67, "PBE0-D3(BJ)": 1.48, "r²SCAN": 1.77}, "r²SCAN+rVV10": {"it_is": "a converged saddle", "zero-point_energy_above_the_free_gas's_eV": 0.18, "gas's_wavenumbers_per_cm": [570, 650, 790, 1040, 4310], "gas's_bonds_Å": [0.741], "nearest_contacts_Å": "H···H 1.66, H···H 1.72, H···N 1.80, H···N 2.11, H···H 2.29, H···Si 2.31", "gas's_Bader_charge": -0.05, "from_its_centre_to_the_untouched_film's_nearest_atom_Å": 1.34, "film's_largest_move_Å": "H 0.57", "film's_strain_energy_eV": 0.48, "film's_bonds_changed": "none", "gas's_atoms_from_its_centre_Å": "H 0.33 0.08 0.16; H -0.33 -0.08 -0.16", "film's_atoms_within_4_Å_of_that_centre": "H 0.83 -0.82 1.46; H 1.64 -1.02 0.04; N -1.99 0.31 -0.74; N 2.26 -0.44 -0.52; C 0.49 2.06 -1.11; Si 1.58 0.63 -1.70; H 0.71 2.32 -0.07; Si -0.04 -0.15 2.43; Si -1.33 1.77 -1.40; C -1.79 -0.39 2.09; H -0.12 -2.64 -1.05; Si -2.18 -1.29 -1.53; H -0.37 2.22 1.92; N 0.48 -0.03 -2.93; Si -2.84 0.49 0.86; H -0.95 -2.78 1.07; C 0.15 1.65 2.70; C -0.73 -2.54 -1.97; Si -2.21 -2.04 1.42; H 2.02 -2.70 0.82; H 0.73 2.95 -1.70; Si 3.56 0.15 0.47; Si 0.37 -1.72 -3.29; Si 1.99 1.83 2.68; N -1.60 1.69 -3.07; C -3.30 -2.05 -0.23; C 3.17 0.28 2.26; N -2.34 3.10 -0.96"}}, "barrier_to_diffusion_eV": {"r²SCAN+rVV10": 1.83, "rev-vdW-DF2": 1.87, "PBE0-D3(BJ)": 1.68, "r²SCAN": 1.83}, "the_step_across_that_top_in_r²SCAN+rVV10": {"gas's_move_Å": 2.4, "film's_largest_move_Å": 0.9, "smallest_ring_found_that_the_gas_passes_through": "Si₆C₄N₂", "top_above_the_minima_on_its_two_sides,_at_the_relaxations'_settings_eV": [0.26, 0.69]}}, "cell 5": {"search": "The potential tried 73 windows and relaxed 38 hops among 35 sites, in 25,720 force calls. The path repeats after 11.3 Å. DFT was run at 1 of its 6 tops, and at 3 of rival paths.", "highest_top": {"energy_above_the_free_gas_eV": {"r²SCAN+rVV10": 0.23, "rev-vdW-DF2": 0.26, "PBE0-D3(BJ)": 0.13, "r²SCAN": 0.32}, "r²SCAN+rVV10": {"it_is": "a converged saddle", "zero-point_energy_above_the_free_gas's_eV": 0.11, "gas's_wavenumbers_per_cm": [340, 390, 410, 620, 4350], "gas's_bonds_Å": [0.744], "nearest_contacts_Å": "H···H 1.88, H···H 2.01, H···N 2.23, H···H 2.26, H···C 2.70, H···H 2.89", "gas's_Bader_charge": -0.02, "from_its_centre_to_the_untouched_film's_nearest_atom_Å": 1.87, "film's_largest_move_Å": "N 0.13", "film's_strain_energy_eV": 0.05, "film's_bonds_changed": "none", "gas's_atoms_from_its_centre_Å": "H -0.10 -0.17 -0.31; H 0.10 0.17 0.31", "film's_atoms_within_4_Å_of_that_centre": "H -0.33 -1.16 1.56; H 1.65 1.42 0.63; N -1.03 0.29 -2.29; H -1.78 -0.22 -1.83; C 0.32 -1.74 2.21; Si -0.86 1.98 -2.11; H 0.83 -1.00 2.86; C -0.19 3.10 -0.72; Si 1.51 2.85 0.28; H 2.80 -1.63 0.80; Si 1.73 -2.59 1.30; H -1.92 -2.54 1.16; H 1.10 -0.32 -3.29; N 1.17 -3.44 -0.16; Si -0.32 -0.31 -3.72; H -0.54 1.62 3.44; H -3.84 0.43 -0.78; H -2.22 1.54 2.88; C -1.83 -3.48 0.61"}}, "barrier_to_diffusion_eV": {"r²SCAN+rVV10": 0.39, "rev-vdW-DF2": 0.43, "PBE0-D3(BJ)": 0.32, "r²SCAN": 0.37}, "the_step_across_that_top_in_r²SCAN+rVV10": {"gas's_move_Å": 5.0, "film's_largest_move_Å": 0.0, "smallest_ring_found_that_the_gas_passes_through": "Si₁₀C₅N₅", "larger_ring_found_around_the_gas_at_the_top": "Si₁₁C₅N₆", "top_above_the_minima_on_its_two_sides,_at_the_relaxations'_settings_eV": [0.32, 0.31]}}}, "notes_on_the_results": {"doubts": ["The gas broke up or bonded to the film in 28 of the learned potential's 980 relaxations to a site. Those runs are left out. Many starts force it into tight places, so that share isn't a likelihood. Such a reaction could hold it more tightly, or carry it through in another form. A path also has to go round any hop in which it reacts, which can make the barrier far higher."]}, "run_times": ["r²SCAN+rVV10 relaxation and vibrations of the free gas, in VASP (2 atoms): 198 s on 16 vCPUs (AMD EPYC).", "single points in r²SCAN+rVV10, then rev-vdW-DF2, then r²SCAN, then PBE0-D3(BJ), in VASP, 16 runs (2 to 134 atoms): 162 to 1,603 s each on 16 vCPUs (AMD EPYC, Intel Xeon).", "r²SCAN+rVV10 relaxation of the film alone, in VASP, 6 runs (132 atoms): 201 to 448 s each on 16 vCPUs (AMD EPYC).", "the search for sites and paths with the learned potential PET-MAD-S 1.6, 5 runs (134 atoms): 2,107 to 6,328 s each on 16 vCPUs (AMD EPYC, Intel Xeon).", "r²SCAN+rVV10 relaxation of the gas at a site, in VASP, 19 runs (134 atoms): 138 to 551 s each on 16 vCPUs (AMD EPYC, Intel Xeon).", "r²SCAN+rVV10 search for the saddle at a top, in VASP, 11 runs (134 atoms): 250 to 1,410 s each on 16 vCPUs (AMD EPYC, Intel Xeon).", "r²SCAN+rVV10 relaxations from both sides of the highest top, in VASP, 5 runs (134 atoms): 698 to 1,426 s each on 16 vCPUs (AMD EPYC, Intel Xeon).", "single points in r²SCAN+rVV10, in VASP, 10 runs (132 atoms): 220 to 328 s each on 16 vCPUs (AMD EPYC, Intel Xeon).", "r²SCAN+rVV10 vibrations of the gas in the held film, in VASP, 10 runs (134 atoms): 474 to 897 s each on 16 vCPUs (AMD EPYC, Intel Xeon)."]}